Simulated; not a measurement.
{"formula": "Na6MnTe4", "space_group": "P6_3mc", "property": "infrared spectrum", "method": {"name": "r²SCAN+rVV10, from the harmonic vibrations at Γ and the Born charges, with those charges from Berry phases, and with the electronic permittivity in HSE06", "program": "dft", "known_error": "In our tests of r²SCAN on 200 measured infrared and Raman lines of 41 crystals, half of the frequencies were within 1.6% and nine in ten within 7%, soft ones worst, but no intensity was compared with a measurement; none of those tests was on a magnet."}, "notes": ["By symmetry, the optical modes are 11E2, seen in Raman spectra alone; 7A1 + 10E1, seen in both Raman and infrared spectra; and 3A2 + 8B1 + 3B2, seen in neither.", "Only a few kinds of bond are examined in naming a mode's motion, so it may also stretch others.", "The magnetic order has less symmetry than the atoms, and the modes are averaged over its domains, so any splitting that it causes is left out.", "The lines are at their harmonic, transverse frequencies. Stability away from Γ wasn't calculated. Intensities are areas, averaged over directions and for a mole of the formula as it's written. A relative one has the largest as 100, and is null where symmetry forbids the line. Brackets give the direction of the field that is absorbed. Only the main shares of the kinetic energy are given.", "The values leave out spin–orbit coupling.", "The remaining notes are on the crystal's structure and ground state.", "Without a U, the gap in r²SCAN+rVV10 of a compound with moments on an open d shell can be several times too narrow.", "With spin–orbit coupling a gap in r²SCAN+rVV10 is usually too narrow, so it needn't be nearer the real one than the gap without.", "r²SCAN+rVV10 can choose the wrong magnetic order, or give one to a crystal that really has none."], "caution": "Some of these results are doubtful; see the notes after them.", "values": {"infrared_active_lines": 17, "strongest_line_cm-1": 115, "its_intensity_km_per_mol": 411, "total_intensity_km_per_mol": 1444, "highest_polar_longitudinal_frequency_cm-1": 221, "lines": [{"frequency_cm-1": 38, "symmetry": "E2", "relative_intensity": null, "raman_active": true, "kinetic_energy": "Te 78%, Na 20%"}, {"frequency_cm-1": 44, "symmetry": "A2", "relative_intensity": null, "raman_active": false, "kinetic_energy": "Te 92%", "motion": "turns MnTe₄ groups"}, {"frequency_cm-1": 51, "symmetry": "E2", "relative_intensity": null, "raman_active": true, "kinetic_energy": "Te 78%"}, {"frequency_cm-1": 51, "symmetry": "B1", "relative_intensity": null, "raman_active": false, "kinetic_energy": "Te 73%, Mn 16%", "motion": "shifts MnTe₄ groups"}, {"frequency_cm-1": 52, "symmetry": "E1 (⊥ c)", "relative_intensity": 0, "raman_active": true, "kinetic_energy": "Te 85%, Na 15%", "motion": "turns MnTe₄ groups"}, {"frequency_cm-1": 60, "symmetry": "E2", "relative_intensity": null, "raman_active": true, "kinetic_energy": "Te 74%, Na 24%"}, {"frequency_cm-1": 62, "symmetry": "B2", "relative_intensity": null, "raman_active": false, "kinetic_energy": "Te 93%", "motion": "turns MnTe₄ groups"}, {"frequency_cm-1": 68, "symmetry": "E1 (⊥ c)", "relative_intensity": 0, "raman_active": true, "kinetic_energy": "Te 72%, Na 17%", "motion": "bends MnTe₄ groups"}, {"frequency_cm-1": 72, "symmetry": "B1", "relative_intensity": null, "raman_active": false, "kinetic_energy": "Te 76%, Na 16%", "motion": "bends MnTe₄ groups"}, {"frequency_cm-1": 80, "symmetry": "A1 (∥ c)", "relative_intensity": 0, "raman_active": true, "kinetic_energy": "Te 78%, Mn 18%", "motion": "bends MnTe₄ groups"}, {"frequency_cm-1": 82, "symmetry": "E2", "relative_intensity": null, "raman_active": true, "kinetic_energy": "Te 71%, Na 24%", "motion": "bends MnTe₄ groups"}, {"frequency_cm-1": 84, "symmetry": "E1 (⊥ c)", "relative_intensity": 0, "raman_active": true, "kinetic_energy": "Te 95%", "motion": "bends MnTe₄ groups"}, {"frequency_cm-1": 99, "symmetry": "E2", "relative_intensity": null, "raman_active": true, "kinetic_energy": "Na 87%"}, {"frequency_cm-1": 103, "symmetry": "E1 (⊥ c)", "relative_intensity": 8, "raman_active": true, "kinetic_energy": "Na 82%, Te 18%"}, {"frequency_cm-1": 106, "symmetry": "B2", "relative_intensity": null, "raman_active": false, "kinetic_energy": "Na 99%"}, {"frequency_cm-1": 108, "symmetry": "A1 (∥ c)", "relative_intensity": 2, "raman_active": true, "kinetic_energy": "Na 93%"}, {"frequency_cm-1": 109, "symmetry": "B1", "relative_intensity": null, "raman_active": false, "kinetic_energy": "Na 89%"}, {"frequency_cm-1": 110, "symmetry": "E2", "relative_intensity": null, "raman_active": true, "kinetic_energy": "Na 90%"}, {"frequency_cm-1": 111, "symmetry": "A1 (∥ c)", "relative_intensity": 46, "raman_active": true, "kinetic_energy": "Na 75%, Te 24%"}, {"frequency_cm-1": 113, "symmetry": "A2", "relative_intensity": null, "raman_active": false, "kinetic_energy": "Na 99%"}, {"frequency_cm-1": 115, "symmetry": "E1 (⊥ c)", "relative_intensity": 100, "raman_active": true, "kinetic_energy": "Na 89%"}, {"frequency_cm-1": 121, "symmetry": "E2", "relative_intensity": null, "raman_active": true, "kinetic_energy": "Na 80%, Te 20%"}, {"frequency_cm-1": 122, "symmetry": "B1", "relative_intensity": null, "raman_active": false, "kinetic_energy": "Te 89%", "motion": "stretches Mn–Te symmetrically"}, {"frequency_cm-1": 122, "symmetry": "A1 (∥ c)", "relative_intensity": 12, "raman_active": true, "kinetic_energy": "Te 57%, Na 41%", "motion": "stretches Mn–Te symmetrically"}, {"frequency_cm-1": 130, "symmetry": "E1 (⊥ c)", "relative_intensity": 16, "raman_active": true, "kinetic_energy": "Na 85%"}, {"frequency_cm-1": 131, "symmetry": "E2", "relative_intensity": null, "raman_active": true, "kinetic_energy": "Na 80%, Te 19%"}, {"frequency_cm-1": 132, "symmetry": "B1", "relative_intensity": null, "raman_active": false, "kinetic_energy": "Na 85%"}, {"frequency_cm-1": 133, "symmetry": "A1 (∥ c)", "relative_intensity": 28, "raman_active": true, "kinetic_energy": "Na 85%"}, {"frequency_cm-1": 137, "symmetry": "E1 (⊥ c)", "relative_intensity": 0, "raman_active": true, "kinetic_energy": "Na 92%"}, {"frequency_cm-1": 148, "symmetry": "E1 (⊥ c)", "relative_intensity": 39, "raman_active": true, "kinetic_energy": "Na 90%"}, {"frequency_cm-1": 153, "symmetry": "E2", "relative_intensity": null, "raman_active": true, "kinetic_energy": "Na 89%"}, {"frequency_cm-1": 155, "symmetry": "A1 (∥ c)", "relative_intensity": 17, "raman_active": true, "kinetic_energy": "Na 72%, Te 25%"}, {"frequency_cm-1": 163, "symmetry": "B1", "relative_intensity": null, "raman_active": false, "kinetic_energy": "Na 71%, Te 17%"}, {"frequency_cm-1": 177, "symmetry": "B1", "relative_intensity": null, "raman_active": false, "kinetic_energy": "Na 62%, Mn 22%, Te 15%"}, {"frequency_cm-1": 185, "symmetry": "A1 (∥ c)", "relative_intensity": 14, "raman_active": true, "kinetic_energy": "Mn 65%, Te 25%", "motion": "stretches Mn–Te antisymmetrically"}, {"frequency_cm-1": 193, "symmetry": "E2", "relative_intensity": null, "raman_active": true, "kinetic_energy": "Mn 74%", "motion": "stretches Mn–Te antisymmetrically"}, {"frequency_cm-1": 197, "symmetry": "A2", "relative_intensity": null, "raman_active": false, "kinetic_energy": "Na 92%"}, {"frequency_cm-1": 199, "symmetry": "B2", "relative_intensity": null, "raman_active": false, "kinetic_energy": "Na 94%"}, {"frequency_cm-1": 200, "symmetry": "B1", "relative_intensity": null, "raman_active": false, "kinetic_energy": "Na 55%, Mn 34%"}, {"frequency_cm-1": 200, "symmetry": "E2", "relative_intensity": null, "raman_active": true, "kinetic_energy": "Na 86%"}, {"frequency_cm-1": 201, "symmetry": "E1 (⊥ c)", "relative_intensity": 64, "raman_active": true, "kinetic_energy": "Mn 41%, Na 36%, Te 23%", "motion": "stretches Mn–Te antisymmetrically"}, {"frequency_cm-1": 212, "symmetry": "E1 (⊥ c)", "relative_intensity": 5, "raman_active": true, "kinetic_energy": "Na 71%, Mn 26%"}]}, "structure": {"cell": {"a": 9.999, "c": 7.62}, "sites": [["Na", "6c", 0.1498, 0.8502, 0], ["Na", "6c", 0.4738, 0.5262, 0.3271], ["Mn", "2b", "1/3", "2/3", 0.7056], ["Te", "2b", "1/3", "2/3", 0.0644], ["Te", "6c", 0.1842, 0.8158, 0.5964]], "relaxed_in": "r²SCAN+rVV10", "starting_structure": "a measured one from the Crystallography Open Database"}, "ground_state": {"method": "r²SCAN+rVV10", "program": "dft", "energy_above_hull_meV_per_atom": 6, "magnetic_order": "antiferromagnetic"}, "notes_on_the_results": {"notes": ["Those differ slightly, which adds to the error of any difference between the runs, and can by itself fail a check.", "The field's k-mesh was a little too coarse. So HSE06's response is corrected by half of the change that PBEsol+U shows from that mesh to a converged one, since HSE06's electronic permittivity changed by about that share in our tests. Uncorrected, the mean electronic permittivity is 4.41. In our tests HSE06's electronic permittivity was 5% below the measured one in MnO, and 7 to 25% below PBEsol+U's in four oxides.", "The Born charges, as means over directions and each element's atoms, are 1.09 for Na, 1.42 for Mn and −2.00 for Te. A line's dipole needn't follow from the mean Born charges, since their principal values run from 0.79 to 1.46 for Na and from −2.54 to −1.72 for Te.", "The remaining notes are on the crystal's structure and ground state.", "The ground state's band edges weren't searched for again with spin–orbit coupling, so its gap with that may be too wide."]}, "run_times": {"this_property": ["r²SCAN+rVV10 finite-difference Γ-point phonons with their ground state (44 atoms, 16 k-points, spin-polarised): 66 min on 16 vCPUs (AMD EPYC).", "r²SCAN+rVV10 single point with Berry-phase polarisation, 77 runs (44 atoms, 3×3×3 k-mesh, spin-polarised): 50 s to 2.4 min each on 16 vCPUs (AMD EPYC), summing to 2.1 h.", "HSE06 single point (44 atoms, 4 k-points, spin-polarised): 71 s on 16 vCPUs (AMD EPYC).", "HSE06 DFPT permittivity and Born charges with their ground state (44 atoms, 4 k-points, spin-polarised): 2.8 h on 32 vCPUs (AMD EPYC).", "PBEsol+U single point, 2 runs (44 atoms, spin-polarised): 26 s (16 k-points) and 36 s (32 k-points) on 16 vCPUs (AMD EPYC).", "PBEsol+U single point with band energies, 2 runs (44 atoms, 32 k-points, spin-polarised): 67 s (bands at 5 k-points) and 2.1 min (bands at 49 k-points) on 16 vCPUs (AMD EPYC).", "PBEsol+U DFPT permittivity and Born charges with their ground state (44 atoms, 4 k-points, spin-polarised): 18 min on 16 vCPUs (AMD EPYC).", "PBEsol+U DFPT permittivity and Born charges with their ground state (44 atoms, 16 k-points, further k-points of its own for the field's response, spin-polarised): 12 min on 16 vCPUs (AMD EPYC).", "Together these used 150 vCPU-hours."]}}